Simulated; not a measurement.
{"property": "hyperfine couplings of a paramagnetic defect, as ESR and ENDOR would see them", "host": "cubic BN", "formula": "BN", "defect": "C on a site of B next to a vacancy of N", "symbol": "C_B–v_N", "charge": 1, "spin_S": "1/2", "method": "Every coupling is calculated by DFT, and not measured, in the plane-wave PAW program VASP 6.6.1 (a patched build), with the tensors as in Szász, Hornos, Marsman and Gali (Phys. Rev. B 88, 075202). Each is under its method's name: the screened hybrid HSE06; DD-PBE0, an unscreened hybrid with a share of 1/ε∞ = 0.224 of exact exchange (with ε∞ from r²SCAN in our DFT code); the meta-GGA r²SCAN; or the GGA PBEsol. With less exact exchange a trapped carrier tends to spread further. The cell has 216 sites, on r²SCAN's lattice from our DFT code, with the Γ point alone, a cutoff of 400 eV and the PAW files B, C and N. The starting structure and the spin came from an earlier search over sites, shapes and spins, in r²SCAN and HSE06 in our DFT code. HSE06 relaxed it at that spin, aiming at forces under 0.05 eV/Å. Each method was then made self-consistent at that one structure and spin, from HSE06's orbitals. The contact term includes VASP's perturbative term for the core's polarisation at B, C and N, which VASP finds with a GGA's potential in every method. The calculation is scalar-relativistic, with no spin–orbit coupling, and so has no g shift and no orbital term. It has no vibrations either. Nuclear spins, moments and abundances are from EasySpin's table, after Stone (IAEA INDC(NDS)-0658 and 0650).", "lab_check": "For nuclei other than transition-metal guests' own, the method passed its check against 73 measured couplings of 45 centres: HSE06's median error in a coupling's size was 7%, with 65 within 30%. DD-PBE0's was 7%, r²SCAN's 10% and PBEsol's 19%. HSE06's median error in 16 measured quadrupole couplings' sizes was 8%, and 58 of 71 centres had the point group of their source's model. Signs weren't checked, and many of the measured values were read from abstracts or from others' tables. Another 8 measured centres have no finished calculation.", "known_error": "In tests in HSE06 on a few centres, the largest coupling of the atom with the most spin changed by up to 7% in a cell twice as large (5 centres, in SiC, AlN, Si₃N₄ and HfO₂), by up to 3% with a higher cutoff and finer grids (9 centres), and by under 1% when relaxed further (10). In the first two of those tests, weaker couplings changed by up to 11% and 6%. All of those were at the Γ point. For five more centres in smaller cells of InGaZnO₄, In₂O₃ and ZnO, three of them at a mean-value point, the higher cutoff and finer grids changed none by over 4%. In narrower gaps the spin reaches further, and the errors are larger: for Se⁺ in Si, in PBEsol, 512 sites on a mesh changed the nearest Si's coupling by about 20%, and a weaker one by over a factor of two. Each PAW file was tested on a few small radicals or free ions, against all-electron X2C in PySCF in the same functional, with the coupling's operator by our own code. Each isotope below has VASP's error in a for the worst test with s-like spin, and for the worst with pure p or d spin, whose a comes from polarisation alone, where there was such a test. Those errors are percentages of the all-electron HSE06 value, and a positive one lies on the side away from zero. With p or d spin, much of r²SCAN's and PBEsol's difference from HSE06 in a is this error in the core's treatment, so b and the atoms' spins compare the functionals more fairly. The field gradients weren't tested in that way. Quadrupole couplings of B, Zn, Ga, Ge and In may be somewhat off. Searching 61 defects again, with three times the random moves, found a lower state at 7 of their 183 stable charges (4%).", "definitions": "Couplings are for H = S·A·I, with the state's whole spin S, and include the sign of the isotope's magnetic moment. The isotropic part a is the contact term. The axial part b is half of the dipolar principal value of largest size, so an axial tensor has a + 2b along its axis and a − b across it. At g = 2, 28.0 MHz splits a line by 1 mT. Vzz is the electric field gradient's principal value of largest size, and η is |Vxx − Vyy|/|Vzz|. In the methods other than HSE06, b and Vzz are from the principal values whose axes lie nearest to HSE06's. An atom's spin is the net spin, in electrons, of all the space that is nearer to it than to any other atom, so a vacancy's is shared among its neighbours. The parts by angular momentum are those within its PAW sphere, which misses much of a diffuse orbital and can take in some of a neighbour's. Places are in Å from the defect's middle. They and the axes are in the Cartesian frame of the primitive cell below. A small v is a vacancy.", "structure_in_HSE06": {"in_words": "One C lies on a 4-fold site of B, with 3 N at 1.47 Å. A 4-fold site of N is empty, 1.72 Å from the C.", "atoms_as_element_x_y_z_spin": ["C -0.50 0.50 0.50 0.56", "N -1.30 1.30 -0.44 0.02", "N 0.44 1.30 1.30 0.02", "N -1.30 -0.44 1.30 0.02", "B 1.45 0.40 -1.44 0.07", "B 1.45 -1.45 0.40 0.07", "B -0.40 -1.45 -1.45 0.07"]}, "spin_on_all_atoms_by_element": {"HSE06": {"B": 0.31, "C": 0.56, "N": 0.13}, "DD-PBE0": {"B": 0.32, "C": 0.56, "N": 0.13}, "r²SCAN": {"B": 0.32, "C": 0.56, "N": 0.12}, "PBEsol": {"B": 0.34, "C": 0.51, "N": 0.15}}, "isotopes": {"¹³C": {"I": "1/2", "γ/2π_MHz/T": 10.708, "natural_abundance_percent": 1.07, "tests_on_radicals": {"with s-like spin": {"all_electron_a_in_HSE06_MHz": 288, "VASP's_error_percent": {"HSE06": 1, "r²SCAN": 9, "PBEsol": 5}}, "with pure p spin": {"all_electron_a_in_HSE06_MHz": 83.2, "VASP's_error_percent": {"HSE06": 5, "r²SCAN": 40, "PBEsol": 19}}, "VASP's_error_in_b_in_HSE06_percent": 3}}, "¹¹B": {"I": "3/2", "γ/2π_MHz/T": 13.663, "Q_barn": 0.04059, "natural_abundance_percent": 80.1, "tests_on_radicals": {"with s-like spin": {"all_electron_a_in_HSE06_MHz": 375, "VASP's_error_percent": {"HSE06": 1, "r²SCAN": 2, "PBEsol": 4}}, "with pure p spin": {"all_electron_a_in_HSE06_MHz": -22.0, "VASP's_error_percent": {"HSE06": 99, "r²SCAN": -81, "PBEsol": 5}}, "VASP's_error_in_b_in_HSE06_percent": 2}}, "¹⁴N": {"I": "1", "γ/2π_MHz/T": 3.078, "Q_barn": 0.02044, "natural_abundance_percent": 99.632, "tests_on_radicals": {"with s-like spin": {"all_electron_a_in_HSE06_MHz": 127, "VASP's_error_percent": {"HSE06": 2, "r²SCAN": 13, "PBEsol": 5}}, "with pure p spin": {"all_electron_a_in_HSE06_MHz": 26.2, "VASP's_error_percent": {"HSE06": 6, "r²SCAN": 67, "PBEsol": 22}}, "VASP's_error_in_b_in_HSE06_percent": 3}}}, "about_the_shells": "No symmetry was imposed on the runs. The approximate point group has those of the crystal's operations that keep the nearby atoms within 0.07 Å (0.2 Å in a flexible network, if its bonds match), and the main spins and their couplings within 15%, in HSE06 or on a mesh if one was run. Spins and tensors are averaged over it, since the supercell and its k-point often have less symmetry than the defect. Where they split like nuclei by more than that, the group found is too low. A shell is the nuclei of one element that lie about as far from the defect's middle and whose principal values match within about 5% of the largest, by symmetry or by chance. Its values are their mean, and its place, neighbours and axis are those of one of them. Only the defect's own atoms, those with the most spin and the most strongly coupled are given, and none that lies nearly as close to the defect's image in the next cell. The values are for one frozen structure, whose spin can be gathered on fewer atoms than ESR finds. A real centre that hops or tunnels between like distortions shows their average, and one on another of the host's sites may differ.", "approximate_point_group": "C3v", "shells": [{"nucleus": "¹³C", "count": 1, "role": "the defect's own and the one with the most spin in HSE06", "place_Å": "-0.50 0.50 0.50", "neighbours": "3 N at 1.47 Å", "spin_on_each_atom": {"HSE06": 0.56, "DD-PBE0": 0.557, "r²SCAN": 0.562, "PBEsol": 0.508}, "spin_in_its_sphere_in_HSE06": {"s": 0.063, "p": 0.335}, "isotropic_a_MHz": {"HSE06": 399, "DD-PBE0": 394, "r²SCAN": 431, "PBEsol": 339}, "core's_part_of_a_in_HSE06_MHz": -68.6, "axial_b_MHz": {"HSE06": 63.1, "DD-PBE0": 62.8, "r²SCAN": 65.6, "PBEsol": 56.5}, "principal_values_in_HSE06_MHz": [526, 336, 336], "axis_of_b_in_HSE06": "0.58 -0.58 -0.58"}, {"nucleus": "¹¹B", "count": 3, "place_Å": "-0.40 -1.45 -1.45", "from_the_nearest_atom_with_the_most_spin_Å": 2.75, "neighbours": "3 N at 1.52 to 1.54 Å", "spin_on_each_atom": {"HSE06": 0.071, "DD-PBE0": 0.072, "r²SCAN": 0.073, "PBEsol": 0.076}, "spin_in_its_sphere_in_HSE06": {"s": 0.007, "p": 0.031}, "isotropic_a_MHz": {"HSE06": 31.6, "DD-PBE0": 31.8, "r²SCAN": 40.8, "PBEsol": 32.2}, "core's_part_of_a_in_HSE06_MHz": -5.21, "axial_b_MHz": {"HSE06": 5.01, "DD-PBE0": 5.04, "r²SCAN": 5.36, "PBEsol": 5.19}, "principal_values_in_HSE06_MHz": [41.6, 26.6, 26.6], "axis_of_b_in_HSE06": "0.63 0.55 0.55", "quadrupole_coupling_eQVzz/h_MHz": {"HSE06": 1.84, "DD-PBE0": 1.83, "r²SCAN": 1.78, "PBEsol": 1.7}, "η_in_HSE06": 0.17}, {"nucleus": "¹¹B", "count": 3, "place_Å": "-2.23 0.43 2.23", "from_the_nearest_atom_with_the_most_spin_Å": 2.46, "neighbours": "4 N at 1.55 to 1.58 Å", "spin_on_each_atom": {"HSE06": 0.019, "DD-PBE0": 0.019, "r²SCAN": 0.019, "PBEsol": 0.02}, "spin_in_its_sphere_in_HSE06": {"s": 0.004, "p": 0.012}, "isotropic_a_MHz": {"HSE06": 17.2, "DD-PBE0": 17.2, "r²SCAN": 19.4, "PBEsol": 16.8}, "core's_part_of_a_in_HSE06_MHz": -1.86, "axial_b_MHz": {"HSE06": 2.33, "DD-PBE0": 2.34, "r²SCAN": 2.42, "PBEsol": 2.33}, "principal_values_in_HSE06_MHz": [21.8, 15.2, 14.5], "axis_of_b_in_HSE06": "0.60 -0.54 -0.60", "quadrupole_coupling_eQVzz/h_MHz": {"HSE06": 0.42, "DD-PBE0": 0.42, "r²SCAN": 0.43, "PBEsol": 0.4}, "η_in_HSE06": 0.2}, {"nucleus": "¹⁴N", "count": 3, "place_Å": "2.31 -0.51 -2.31", "from_the_nearest_atom_with_the_most_spin_Å": 4.09, "neighbours": "4 B at 1.52 to 1.57 Å", "spin_on_each_atom": {"HSE06": 0.015, "DD-PBE0": 0.015, "r²SCAN": 0.015, "PBEsol": 0.016}, "spin_in_its_sphere_in_HSE06": {"s": 0.001, "p": 0.009}, "isotropic_a_MHz": {"HSE06": 3.55, "DD-PBE0": 3.51, "r²SCAN": 4.34, "PBEsol": 3.03}, "core's_part_of_a_in_HSE06_MHz": -0.68, "axial_b_MHz": {"HSE06": 0.93, "DD-PBE0": 0.93, "r²SCAN": 0.96, "PBEsol": 0.96}, "principal_values_in_HSE06_MHz": [5.41, 2.64, 2.6], "axis_of_b_in_HSE06": "0.68 -0.25 -0.68", "quadrupole_coupling_eQVzz/h_MHz": {"HSE06": 0.26, "DD-PBE0": 0.26, "r²SCAN": 0.28, "PBEsol": 0.27}, "η_in_HSE06": 0.65}, {"nucleus": "¹⁴N", "count": 3, "place_Å": "-1.30 -0.44 1.30", "from_the_nearest_atom_with_the_most_spin_Å": 1.47, "neighbours": "1 C at 1.47 Å and 3 B at 1.58 to 1.59 Å", "spin_on_each_atom": {"HSE06": 0.021, "DD-PBE0": 0.021, "r²SCAN": 0.019, "PBEsol": 0.025}, "spin_in_its_sphere_in_HSE06": {"p": 0.008}, "isotropic_a_MHz": {"HSE06": 1.28, "DD-PBE0": 1.27, "r²SCAN": 2.74, "PBEsol": 1.34}, "core's_part_of_a_in_HSE06_MHz": -0.86, "axial_b_MHz": {"HSE06": 1.94, "DD-PBE0": 1.94, "r²SCAN": 1.99, "PBEsol": 1.92}, "principal_values_in_HSE06_MHz": [5.17, -0.82, -0.51], "axis_of_b_in_HSE06": "0.66 -0.36 -0.66", "quadrupole_coupling_eQVzz/h_MHz": {"HSE06": 2.35, "DD-PBE0": 2.35, "r²SCAN": 2.41, "PBEsol": 2.19}, "η_in_HSE06": 0.14}, {"nucleus": "¹¹B", "count": 3, "place_Å": "-0.40 0.40 -3.20", "from_the_nearest_atom_with_the_most_spin_Å": 3.7, "neighbours": "4 N at 1.56 Å", "spin_on_each_atom": {"HSE06": 0.002, "DD-PBE0": 0.002, "r²SCAN": 0.002, "PBEsol": 0.002}, "spin_in_its_sphere_in_HSE06": {"s": 0.001, "p": 0.001}, "isotropic_a_MHz": {"HSE06": 3.17, "DD-PBE0": 3.18, "r²SCAN": 3.51, "PBEsol": 3.37}, "core's_part_of_a_in_HSE06_MHz": -0.1, "axial_b_MHz": {"HSE06": 0.61, "DD-PBE0": 0.61, "r²SCAN": 0.62, "PBEsol": 0.61}, "principal_values_in_HSE06_MHz": [4.39, 2.67, 2.44], "axis_of_b_in_HSE06": "0.08 -0.08 0.99", "quadrupole_coupling_eQVzz/h_MHz": {"HSE06": 0.12, "DD-PBE0": 0.12, "r²SCAN": 0.12, "PBEsol": 0.11}}, {"nucleus": "¹¹B", "count": 3, "place_Å": "3.21 -3.21 0.41", "from_the_nearest_atom_with_the_most_spin_Å": 5.25, "neighbours": "4 N at 1.56 to 1.57 Å", "spin_on_each_atom": {"HSE06": 0.004, "DD-PBE0": 0.004, "r²SCAN": 0.004, "PBEsol": 0.004}, "spin_in_its_sphere_in_HSE06": {"s": 0.001, "p": 0.002}, "isotropic_a_MHz": {"HSE06": 2.74, "DD-PBE0": 2.75, "r²SCAN": 3.22, "PBEsol": 2.74}, "core's_part_of_a_in_HSE06_MHz": -0.32, "axial_b_MHz": {"HSE06": 0.53, "DD-PBE0": 0.53, "r²SCAN": 0.55, "PBEsol": 0.55}, "principal_values_in_HSE06_MHz": [3.81, 2.23, 2.2], "axis_of_b_in_HSE06": "-0.58 0.58 -0.57", "quadrupole_coupling_eQVzz/h_MHz": {"HSE06": 0.24, "DD-PBE0": 0.24, "r²SCAN": 0.25, "PBEsol": 0.24}, "η_in_HSE06": 0.29}, {"nucleus": "¹¹B", "count": 6, "place_Å": "-2.20 -1.38 0.39", "from_the_nearest_atom_with_the_most_spin_Å": 2.54, "neighbours": "4 N at 1.55 to 1.59 Å", "spin_on_each_atom": {"HSE06": 0.002, "DD-PBE0": 0.002, "r²SCAN": 0.002, "PBEsol": 0.002}, "spin_in_its_sphere_in_HSE06": {"p": 0.001}, "isotropic_a_MHz": {"HSE06": 1.48, "DD-PBE0": 1.5, "r²SCAN": 1.7, "PBEsol": 1.48}, "core's_part_of_a_in_HSE06_MHz": -0.21, "axial_b_MHz": {"HSE06": 1.07, "DD-PBE0": 1.07, "r²SCAN": 1.08, "PBEsol": 1.01}, "principal_values_in_HSE06_MHz": [3.62, 0.56, 0.27], "axis_of_b_in_HSE06": "0.78 0.61 0.10", "quadrupole_coupling_eQVzz/h_MHz": {"HSE06": 0.45, "DD-PBE0": 0.45, "r²SCAN": 0.45, "PBEsol": 0.42}, "η_in_HSE06": 0.26}], "agreement_between_methods": {"about": "Each is against HSE06. The overlap is 1 − Σ|s − s′|/Σ(|s| + |s′|) over all atoms, and is 1 where their spins are the same. The counts and the mean are over the shells above that have a principal value of 5 MHz or more in HSE06, and the mean is of the changes' sizes, in the principal value whose axis lies nearest to that of HSE06's largest. DD-PBE0 has nearly HSE06's share of exact exchange in this host, so their agreement is little test.", "DD-PBE0": {"overlap_of_the_atoms'_spins": 1.0, "shells_with_the_same_sign_of_a": "5 of 5", "same_strongest_shell": true, "mean_change_in_the_largest_principal_value_percent": 1}, "r²SCAN": {"overlap_of_the_atoms'_spins": 0.99, "shells_with_the_same_sign_of_a": "5 of 5", "same_strongest_shell": true, "mean_change_in_the_largest_principal_value_percent": 17}, "PBEsol": {"overlap_of_the_atoms'_spins": 0.95, "shells_with_the_same_sign_of_a": "5 of 5", "same_strongest_shell": true, "mean_change_in_the_largest_principal_value_percent": 5}}, "host_crystal": {"space_group": "F-43m", "primitive_cell_Å": ["1.8049 -1.8049 0.0000", "-1.8049 0.0000 -1.8049", "1.8049 1.8049 0.0000"], "supercell_matrix": [[-3, 0, 3], [-3, 0, -3], [-3, -6, -3]], "nearest_image_Å": 10.8}, "run_times": ["a rough start in PBEsol or PBEsol+U, an HSE06 relaxation, and the couplings in HSE06 and then in the three other methods, in VASP (215 atoms): 1,873 s on 16 vCPUs (AMD EPYC)."]}